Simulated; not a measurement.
{"formula": "Cs4H2BrCl", "space_group": "P2/m", "property": "refractive index and optical absorption", "method": {"name": "r²SCAN+rVV10 by independent particles, moved to HSE06's gap, without excitons, local fields, phonons or spin–orbit coupling", "program": "dft", "known_error": "In our tests on 54 crystals with direct gaps over 1.2 eV, it missed the refractive index measured below the gap by 3% on average, while Abbe numbers were about a quarter too high, and absorption near the edge was often only half the measured."}, "notes": ["The onsets rest on HSE06's gap, which is too narrow in such halides, and leave out excitons, which lower a real edge and so take back part of that error. In our tests on five, that gap lay from 1.5 eV under the measured edge of absorption to 0.3 above it.", "Coordinates of k are in the reciprocal axes of the conventional cell.", "The remaining notes are on the crystal's structure and ground state.", "The gap in r²SCAN+rVV10 is typically 20 to 30% too narrow, by our tests."], "structure": {"cell": {"a": 8.182, "b": 4.721, "c": 8.261, "beta": 109.27}, "sites": [["Cs", "2m", 0.2684, 0, 0.7837], ["Cs", "2n", 0.2477, 0.5, 0.222], ["H", "1a", 0, 0, 0], ["H", "1e", 0.5, 0.5, 0], ["Br", "1f", 0, 0.5, 0.5], ["Cl", "1g", 0.5, 0, 0.5]], "relaxed_in": "r²SCAN+rVV10", "starting_structure": "a calculated one from the Alexandria database"}, "values": {"refractive_index_at_long_wavelengths": 1.64, "electronic_permittivity": 2.69, "refractive_index_at_589_nm": 1.67, "birefringence_at_long_wavelengths": 0.007, "birefringence_at_589_nm": 0.009, "abbe_number": 27, "onset_of_direct_absorption_at_1_per_μm_eV": 4.32, "onset_above_band_gap_eV": 0.25, "onset_of_direct_absorption_at_10_per_μm_eV": 4.66, "direct_absorption_at_589_nm_per_μm": 0, "efficiency_of_an_ideal_solar_cell_0.5_μm_thick_by_direct_absorption_percent": 0.0}, "ground_state": {"method": "r²SCAN+rVV10", "program": "dft", "energy_above_hull_meV_per_atom": 37, "magnetic_order": "none"}, "notes_on_the_results": {"notes": ["Every transition is moved up by 0.71 eV, which makes the least direct gap 4.12 eV, as in HSE06. The band gap in HSE06 is 4.07 eV, and without phonons nothing is absorbed between the two.", "The transition across r²SCAN+rVV10's least direct gap, at the zone-boundary point k = (0, 0, 0.5), is weak: its Kane energy 2|p|²/m is 0.04 eV, as a mean over polarisations. The first transition at that point whose mean Kane energy is 1 eV or more lies 0.16 eV higher.", "Some polarisation reaches 1 per μm at 4.27 eV, and at 4.49 eV all of them do, a spread of 0.22 eV. The first polarisation lies perpendicular to the ab plane and the last along a, 89° apart.", "Up to 11 eV, the mean ε₂, smoothed by 0.1 eV, has peaks of 1.6 at 5.2 eV, 3.2 at 7.3 eV, 2.1 at 8.3 eV and 2.0 at 9.3 eV."]}, "run_times": {"this_property": ["HSE06 single point with band energies (8 atoms, 16 k-points, bands at 2 k-points): 11 s on 16 vCPUs (Intel Xeon).", "r²SCAN+rVV10 single point with independent-particle optics (8 atoms, 54 k-points, 78 bands, k·p interpolation between the k-points): 21 s on 4 vCPUs (AMD EPYC).", "r²SCAN+rVV10 single point with independent-particle optics (8 atoms, 54 k-points, 1 k-point for the optics, 21 empty bands): 14 s on 4 vCPUs (AMD EPYC).", "Together these used 5.3 vCPU-minutes."]}}